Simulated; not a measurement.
{"formula": "FeGe", "space_group": "P6/mmm", "property": "vacancy", "of": {"defect": "Ge vacancy", "site": ["Ge", "1a", 0, 0, 0], "charge": 0}, "method": {"name": "r²SCAN supercell, relaxed in a fixed cell", "program": "dft", "known_error": "In 25 pure metals the vacancy's energy was 0.3 eV from the measured one on average and up to 1.1 eV off; no alloy or metallic compound was checked, and of magnetic compounds only two oxides, whose O vacancies were 0.3 and 0.9 eV too high."}, "notes": ["It is in an antiferromagnetic supercell of 48 atoms that repeats every 9.6 Å.", "An element's sites are numbered in the order in which the structure lists them.", "The remaining notes are on the crystal's structure and ground state.", "r²SCAN puts the magnetic metals Cr, Fe and Co too low in energy beside many of their compounds, so one that has been made can seem unstable, most of all where that element is among its competing phases.", "r²SCAN can give a metal moments that are too large, or that the real one lacks, and can choose the wrong order."], "caution": "Some of these results are doubtful; see the notes after them.", "values": {"formation_energy_with_its_atom_put_in_its_element_eV": 1.44, "the_same_with_no_atom_moved_eV": 1.61, "element_as": "Ge (space group Fd-3m)", "change_of_net_moment_muB": 0.6}, "structure": {"cell": {"a": 4.986, "c": 4.087}, "sites": [["Fe", "3f", 0.5, 0, 0], ["Ge", "1a", 0, 0, 0], ["Ge", "2d", "1/3", "2/3", 0.5]], "relaxed_in": "r²SCAN", "starting_structure": "a calculated one from the Materials Project"}, "ground_state": {"method": "r²SCAN", "program": "dft", "energy_above_hull_meV_per_atom": 58, "magnetic_order": "antiferromagnetic", "kind_of_order_is_decided_in_this_method": false}, "notes_on_the_results": {"notes": ["Of the sites that DFT relaxed, the cheapest is Ge1.", "Relaxing moves the nearest atoms: 6 Fe by 0.01 Å outwards on average.", "A learned potential (PET-OMat) gave DFT its first guesses, and found no other low minimum by pushing the atoms around this vacancy. Also relaxed: Ge2, 0.28 eV higher (its largest move is Ge's 0.16 Å). That comparison is only on the relaxation's coarser k-points.", "The crystal lies above a mixture that has elemental Ge, so Ge's chemical potential in it may be above the element's, which would raise the energy by as much.", "The remaining notes are on the crystal's structure and ground state.", "The magnetic order is undecided, since the lowest states are too close to rank with confidence."]}, "run_times": {"this_property": ["The learned potential PET-OMat, relaxations of a supercell with a vacancy (47 atoms, 2 defect positions): 31 s on 16 vCPUs (Intel Xeon).", "r²SCAN relaxation in a fixed cell, 3 runs (3×3×3 k-mesh, spin-polarised, 4 steps): from 48 s (48 atoms) to 2.3 min (47 atoms) on 16 vCPUs (AMD EPYC), summing to 3.9 min.", "r²SCAN single point, 4 runs (spin-polarised): from 32 s (12 atoms, 864 k-points) to 2.6 min (47 atoms, 6×6×6 k-mesh) on 16 vCPUs (AMD EPYC), summing to 5.6 min.", "r²SCAN single point (12 atoms, 108 k-points, spin-polarised): 17 s on 4 vCPUs (AMD EPYC).", "Together these used 2.7 vCPU-hours.", "Its runs, timed or not, include those on the perfect crystal, but not any shared ones behind its element's energy."]}}